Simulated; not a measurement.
{"formula": "LaZr9O20", "space_group": "P1", "property": "surface energy and band edges", "of": {"face": "(1 2 2)", "terminations": ["O, with 6 O (out of 8 O) at 0.27 Å and O at 0.45 Å beneath it as cut", "2 O (out of 8 O), with 5 O at 1.14 Å beneath it as cut"]}, "method": {"name": "r²SCAN on a slab", "program": "dft"}, "notes": ["The cut isn't flat, but goes round some atoms.", "The cut breaks 16.4 Zr–O (2.05 to 2.75 Å) and 1.7 La–O (2.41 to 2.64 Å) bonds per nm², for the two new faces together.", "The slab's two sides differ, so its energy and stress are their means, and any pair of numbers is in the order of the terminations.", "The slab is bare and stoichiometric. A learned potential (PET-OMat) chose its cut and starting positions, from which r²SCAN relaxed it, with its middle held.", "The remaining notes are on the crystal's structure and ground state.", "Where the moments lie on non-metals, the gap in r²SCAN can be far narrower than a hybrid functional's.", "r²SCAN can choose the wrong magnetic order, or give one to a crystal that really has none."], "caution": "The crystal's structure or ground state is in some doubt; see the notes after the results.", "structure": {"cell": {"a": 6.369, "b": 7.333, "c": 8.425, "alpha": 75.19, "beta": 77.26, "gamma": 71.09}, "sites": [["La", "1a", -0.0005, -0.0017, 0.0002], ["Zr", "1a", 0.1982, 0.3097, 0.6034], ["Zr", "1a", 0.2042, 0.8151, 0.6034], ["Zr", "1a", 0.3876, 0.1026, 0.2209], ["Zr", "1a", 0.4182, 0.6161, 0.2086], ["Zr", "1a", 0.5881, 0.9139, 0.8062], ["Zr", "1a", 0.6098, 0.4273, 0.7934], ["Zr", "1a", 0.794, 0.7022, 0.4175], ["Zr", "1a", 0.804, 0.2099, 0.4014], ["Zr", "1a", 0.9769, 0.5021, 0.0102], ["O", "1a", 0.0221, 0.2074, 0.1708], ["O", "1a", 0.133, 0.5645, 0.4226], ["O", "1a", 0.1518, 0.6472, 0.0929], ["O", "1a", 0.1806, 0.1349, 0.4433], ["O", "1a", 0.2421, 0.9838, 0.7498], ["O", "1a", 0.3171, 0.5166, 0.6894], ["O", "1a", 0.3432, 0.3542, 0.0059], ["O", "1a", 0.3996, 0.9186, 0.052], ["O", "1a", 0.4083, 0.7928, 0.3716], ["O", "1a", 0.5124, 0.3152, 0.283], ["O", "1a", 0.5332, 0.1593, 0.6024], ["O", "1a", 0.5982, 0.7265, 0.6439], ["O", "1a", 0.6222, 0.5825, 0.9652], ["O", "1a", 0.6679, 0.1326, 0.8807], ["O", "1a", 0.7227, 0.9593, 0.2451], ["O", "1a", 0.7698, 0.547, 0.2409], ["O", "1a", 0.8138, 0.3868, 0.5571], ["O", "1a", 0.9165, 0.9131, 0.5008], ["O", "1a", 0.9274, 0.7721, 0.8309], ["O", "1a", 0.9814, 0.3438, 0.8278]], "relaxed_in": "r²SCAN", "starting_structure": "a calculated one from the Alexandria database", "slab": {"atoms": 180, "thickness_A": 18.4, "surface_cell": {"a": 9.65, "b": 12.47, "gamma": 74.9}}}, "values": {"mean_surface_energy_J_per_m2": null, "ionisation_energy_eV": null, "electron_affinity_eV": null}, "ground_state": {"method": "r²SCAN", "program": "dft", "energy_above_hull_meV_per_atom": 80, "magnetic_order": "ferromagnetic", "kind_of_order_is_decided_in_this_method": false}, "notes_on_the_results": {"notes": ["The slab, or the cell that it's set against, may not have kept the crystal's state of spins and orbitals, since the slab has under a quarter of that cell's gap. More than 3.5 Å below the face, neighbouring atoms move 0.5 Å against each other as the slab relaxes, so it may no longer be a piece of this crystal. So its figures are unreliable, and none is given as a value.", "The remaining notes are on the crystal's structure and ground state.", "Learned potentials relaxed some other structures of this formula and put them higher, and DFT didn't calculate them, so one may still be lower.", "The magnetic order is undecided, since the lowest states are too close to rank with confidence.", "The gap depends on the order: in r²SCAN and on the same k-points, another state, with opposed spins and no net moment, has a gap that is 0.07 eV wider."], "on_the_method": {"known_error": "None applies, since it gives no value."}}, "run_times": {"this_property": ["The learned potential PET-OMat, first guess at the structure, which DFT may not use (30 atoms): 16 s on 4 vCPUs (AMD EPYC).", "The learned potential PET-OMat, screening and relaxations of candidate slabs, 8 runs: from 9 s (at most 96 atoms) to 9.0 min (at most 200 atoms, 9 faces) on 16 vCPUs, summing to 24 min.", "r²SCAN single point, 26 runs (spin-polarised): from 17 s (30 atoms, 48 k-points) to 14 min (180 atoms, 6 k-points, cell with vacuum) on 16 vCPUs, summing to 2.0 h.", "r²SCAN single point, 3 runs (180 atoms, spin-polarised, cell with vacuum): from 20 min (30 k-points) to 48 min (32 k-points) on 32 vCPUs (Intel Xeon), summing to 1.7 h.", "r²SCAN single point (30 atoms, 99 k-points, spin-polarised): 2.2 min on 4 vCPUs (Intel Xeon 6975P-C).", "r²SCAN relaxation in a fixed cell, 4 runs (spin-polarised, cell with vacuum): from 89 s (60 atoms, 4 k-points, 14 steps) to 15 min (180 atoms, 6 k-points, 16 steps) on 16 vCPUs, summing to 32 min.", "r²SCAN relaxation in a fixed cell (60 atoms, 25 k-points, spin-polarised, cell with vacuum, 10 steps): 18 s on one H100 GPU.", "r²SCAN single point with band energies, 3 runs (spin-polarised): from 14 s (30 atoms, 24 k-points, bands at 1 k-point) to 12 min (180 atoms, 9 k-points, bands at 14 k-points, cell with vacuum) on 16 vCPUs (AMD EPYC), summing to 25 min.", "HSE06 single point with band energies (30 atoms, 24 k-points, bands at 4 k-points, spin-polarised): 97 s on 16 vCPUs (AMD EPYC).", "HSE06 single point (60 atoms, 9 k-points, spin-polarised, cell with vacuum): 13 min on 16 vCPUs (Intel Xeon).", "Together these used 112 vCPU-hours and 18 s of an H100.", "These runs were for 7 cuts of its faces together."]}}